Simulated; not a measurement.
{"formula": "KPu(PO4)2", "space_group": "C2/m", "property": "refractive index and optical absorption", "method": {"name": "r²SCAN by independent particles, moved to HSE06's gap, without excitons, local fields, phonons or spin–orbit coupling", "program": "dft", "known_error": "We have no test on magnets, and in our tests on 54 other crystals with direct gaps over 1.2 eV, it missed the refractive index measured below the gap by 3% on average."}, "notes": ["Spin–orbit coupling, which is left out, splits a partly filled f shell, and may change the gap and this spectrum markedly.", "The onsets share the error of HSE06's gap. We have no test on such magnets, and in our tests on four magnetic dioxides of actinides HSE06 missed the measured gap by 0.3 eV on average.", "Coordinates of k are in the reciprocal axes of the conventional cell.", "The remaining notes are on the crystal's structure and ground state.", "A partly filled 5f shell has several states in r²SCAN, and a calculation can end in one that is up to 0.1 eV per atom above the lowest, with another gap and another ranking of the magnetic orders.", "r²SCAN puts the filled 5f levels of plutonium too high and the empty ones too low, so the real gap may be much wider than r²SCAN's, as it was by 1.5 to 2 eV in our tests of three dioxides.", "r²SCAN can choose the wrong magnetic order, or give one to a crystal that really has none."], "caution": "The crystal's structure or ground state is in some doubt; see the notes after the results.", "structure": {"cell": {"a": 8.535, "b": 5.497, "c": 8.155, "beta": 93.28}, "sites": [["K", "2a", 0, 0, 0], ["Pu", "2c", 0, 0, 0.5], ["P", "4i", 0.3663, 0, 0.7141], ["O", "4i", 0.2434, 0, 0.5634], ["O", "4i", 0.2998, 0, 0.8773], ["O", "8j", 0.029, 0.2716, 0.3136]], "relaxed_in": "r²SCAN", "starting_structure": "a calculated one from the Alexandria database"}, "values": {"refractive_index_at_long_wavelengths": 1.87, "electronic_permittivity": 3.51, "refractive_index_at_589_nm": 2.07, "refractive_index_at_589_nm_by_polarisation": {"at 45° from a": 1.98, "at 50° from a": 2.04, "at 33° from b": 2.19}, "birefringence_at_long_wavelengths": 0.07, "birefringence_at_589_nm": 0.209, "abbe_number": null, "onset_of_direct_absorption_at_1_per_μm_eV": 2.25, "onset_above_band_gap_eV": 0.11, "onset_of_direct_absorption_at_10_per_μm_eV": 2.93, "direct_absorption_at_589_nm_per_μm": 0, "efficiency_of_an_ideal_solar_cell_0.5_μm_thick_by_direct_absorption_percent": 16.7}, "ground_state": {"method": "r²SCAN", "program": "dft", "energy_above_hull_meV_per_atom": 59, "magnetic_order": "ferromagnetic", "kind_of_order_is_decided_in_this_method": false}, "notes_on_the_results": {"notes": ["Every transition is moved up by 1.16 eV, which makes the least direct gap 2.19 eV, as in HSE06. The band gap in HSE06 is 2.14 eV, and without phonons nothing is absorbed between the two.", "The transition across r²SCAN's least direct gap, at the zone-boundary point k = (1, 0, −0.5), is forbidden or nearly so: its Kane energy 2|p|²/m is under 0.01 eV. No transition at that point up to 3.0 eV higher has a mean Kane energy of 1 eV.", "Some polarisation reaches 1 per μm at 2.22 eV, and at 2.54 eV all of them do, a spread of 0.32 eV. The first polarisation lies at 36° from b and the last at 33° from a, 88° apart.", "Up to 9 eV, the mean ε₂, smoothed by 0.1 eV, has peaks of 3.3 at 3.4 eV, 2.0 at 4.5 eV, 1.9 at 5.0 eV and 1.4 at 6.3 eV.", "The mean index rises by 0.1665 from 656 to 486 nm, for an Abbe number of 6.4, which doesn't count, since the crystal absorbs at or near those wavelengths.", "Sunlight (AM1.5G) offers 11.8 mA/cm² above the band gap of 2.14 eV, of which a film 500 nm thick on a mirror, with no reflection at its front, absorbs 9.9 by direct transitions. With only the radiative loss of a perfect absorber with that gap, a film's efficiency would be 16.7%. That is as uncertain as the absorption near the edge.", "The shift exceeds the gap that it corrects, so the strength of the absorption near the edge is uncertain. Where that absorption is strong, the index is uncertain too, even at long wavelengths. In a magnet one shift for all transitions is crude, and those within an ion's own shell, which colour many such crystals, are missing. Its magnetic order, with its orbitals, has less symmetry than the given structure, and so adds to any difference between polarisations. Domains, or warmth, would average that part out. Local fields, which are strong in a molecule or a molecular ion, would lower the index most along its bonds, and can halve the birefringence. With Pu, spin–orbit coupling could lower the edge by anything from almost nothing to about 1.2 eV, and no value from this spectrum is corrected for that. If p, d or f levels of Pu form a band edge, spin–orbit coupling mixes them, which can brighten a weak or forbidden transition, though not one that parity forbids, and can shrink the spread between polarisations. r²SCAN misplaces the f levels of Pu, so the transitions from or to them are unreliable.", "The remaining notes are on the crystal's structure and ground state.", "The ground state's moments on plutonium are the spins alone, without the orbital moments that spin–orbit coupling brings. The real moments on plutonium, and their order, may be quite different, or they may vanish.", "The magnetic order is undecided, since an order that lay near or below parallel spins in rougher runs has no final run on this structure.", "A distortion to a lower symmetry shifts atoms by up to 0.06 Å, which is averaged out in the structure that is given."]}, "run_times": {"this_property": ["HSE06 single point with band energies, 2 runs (12 atoms, 48 k-points, bands at 8 k-points, spin-polarised): 11 min each on 16 vCPUs (Intel Xeon).", "PBEsol+U single point, 2 runs (12 atoms, 18 k-points, spin-polarised): 18 to 84 s each on 4 vCPUs (Intel Xeon).", "PBEsol+U search for the lowest filling of the orbitals (12 atoms, 18 k-points, spin-polarised, light settings): 65 s on 4 vCPUs (Intel Xeon).", "r²SCAN single point with independent-particle optics, 2 runs (12 atoms, 224 k-points, spin-polarised): 94 s (1 k-point for the optics, 29 empty bands) and 7.5 min (52 empty bands, k·p interpolation between the k-points) on 16 vCPUs (Intel Xeon).", "Together these used 8.5 vCPU-hours."]}}